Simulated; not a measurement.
{"formula": "KSrMnCl5", "space_group": "C2/c", "property": "magnetic ground state among collinear orders", "method": {"name": "r²SCAN+U+rVV10 (U = 1.7 eV on Mn)", "program": "dft", "known_error": "On oxides and halides with a U in our tests, it told rightly whether a magnet has a net moment or is an antiferromagnet in 158 of 184, missed measured ordered moments by 0.3 μB on average, and gave an order to 10 of 11 that really have none. Its competing phases and elements may have used any of our builds. Put on one zero, their energies agreed within 0.13 meV per atom in nine of ten, but about one magnetic run in fifty ended in another state."}, "notes": ["The moments are spins alone, and a site's is that within a sphere whose radius is about 0.4 of its atom's shortest bond.", "A label such as Cl2 counts that element's sites, in the structure's order.", "In our tests on five chlorides and bromides, the gap in r²SCAN with a U was up to 1.5 eV too narrow."], "caution": "Some of these results are doubtful; see the notes after them.", "values": {"magnetic_order": "ferromagnetic", "kind_of_order_is_decided_in_this_method": false, "net_moment_μB_per_formula_unit": 5.0, "magnetisation_T": 0.23, "site_moments_μB": {"Mn": 4.34, "Cl2": 0.03, "Cl3": 0.03}, "list_of_orders": [{"order": "spins opposed in none of the Mn–Mn pairs at 5.54 Å and all at 6.62 Å", "energy_meV_per_magnetic_atom": -0.2}, {"order": "spins opposed in half of the Mn–Mn pairs at 5.54 Å and half at 6.62 Å", "energy_meV_per_magnetic_atom": -0.2}, {"order": "spins opposed in all of the Mn–Mn pairs at 5.54 Å and none at 6.62 Å", "energy_meV_per_magnetic_atom": -0.2}, {"order": "spins opposed in half of the Mn–Mn pairs at 5.54 Å and none at 6.62 Å", "energy_meV_per_magnetic_atom": -0.2}, {"order": "parallel spins", "energy_meV_per_magnetic_atom": 0}]}, "structure": {"cell": {"a": 8.909, "b": 12.252, "c": 9.806, "beta": 111.55}, "sites": [["K", "4e", 0, 0.3544, 0.25], ["Sr", "4a", 0, 0, 0], ["Mn", "4e", 0, 0.6815, 0.25], ["Cl", "4e", 0, 0.1072, 0.25], ["Cl", "8f", 0.1358, 0.2056, 0.6369], ["Cl", "8f", 0.1657, 0.4343, 0.9417]], "relaxed_in": "r²SCAN+U+rVV10 (U = 1.7 eV on Mn)", "starting_structure": "a calculated one from the Alexandria database"}, "ground_state": {"method": "r²SCAN+U+rVV10", "program": "dft", "energy_above_hull_meV_per_atom": 91}, "notes_on_the_results": {"notes": ["By their coarse meshes of k-points, the list's energies can be several meV off.", "The lowest orders that were compared lie within 1 meV per magnetic atom of each other, so in this method the crystal would order only below about 10 K, if at all, unless other pairs of spins couple more strongly.", "The magnetic order is undecided, since the lowest states are too close to rank with confidence. One of them has opposed spins and no net moment, and the values are for another.", "No state is clearly lower than this one, of those found from nine collinear starts. The list's distances and energies, per Mn, are from rougher runs with fewer k-points, on the structure relaxed from parallel spins. With the two compared states relaxed and with the full k-points, the lowest of them lies 0.1 meV per Mn below this state, which is too little to count. The gap depends on the order: in r²SCAN+U+rVV10 and on the same k-points, another state, with opposed spins and no net moment, has a gap that is 0.26 eV wider. The list leaves out further states, from −0.1 up."]}}